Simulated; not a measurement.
{"formula": "BaNiAuP", "space_group": "P4/nmm", "property": "relaxed structure and formation energy", "method": {"name": "r²SCAN", "program": "dft", "known_error": "On compounds other than oxides and halides in our tests, it missed measured formation enthalpies by 0.06 eV per atom and volumes by 1.6% on average. Its competing phases and elements may have used any of our builds. Put on one zero, their energies agreed within 0.13 meV per atom in nine of ten, but about one magnetic run in fifty ended in another state."}, "notes": ["A learned potential took the relaxation's first steps, and DFT finished it. No distortion of lower symmetry was looked for, except any that an order of spins or orbitals brings, so the crystal may be unstable against one.", "The values with spin–orbit coupling rest on a further run, with no atom moved. All the others leave it out.", "The hull is built from a list of measured and predicted phases of these elements, in the same method. Most of those were relaxed by a learned potential and then loosely by DFT, which in a few left the potential's cell as it was.", "In our tests the cohesive energies of 22 transition metals missed by 0.4 eV per atom on average, and a compound carries its elements' errors in proportion.", "The states at the Fermi level are averaged over about 0.1 eV.", "Our list of phases has no other structure of this formula, so none was compared."], "values": {"formation_energy_eV_per_atom": -0.795, "energy_above_hull_meV_per_atom": 84, "cohesive_energy_eV_per_atom": 4.17, "band_gap_eV": 0.0, "states_at_fermi_level_per_eV_per_atom": 0.6, "unenhanced_sommerfeld_coefficient_mJ_per_K2_per_mol_of_atoms": 1.42, "density_g_per_cm3": 8.11, "volume_Å3_per_atom": 21.7, "magnetic_order": "none", "formation_energy_with_spin_orbit_eV_per_atom": -0.794, "band_gap_with_spin_orbit_eV": 0.0, "states_at_fermi_level_with_spin_orbit_per_eV_per_atom": 0.61, "dimensions_of_bonding": 3, "is_polar": false, "nearest_neighbours_Å": {"Ni–P": 2.25, "Au–Au": 2.77, "Ba–P": 3.27}, "neighbours": {"Ba": "4 P at 3.27 Å and 4 Au at 3.43 Å [1 more P at 3.96 Å]", "Ni": "4 P at 2.25 Å and 4 Ni at 2.77 Å [NiP₄ tetrahedron, angles 104 to 121°]", "Au": "4 Au at 2.77 Å and 4 Ba at 3.43 Å", "P": "4 Ni at 2.25 Å and 4 Ba at 3.27 Å [PNi₄Ba₄ square antiprism]"}, "shortest_distances_of_other_pairs_Å": {"Ba–Ni": 3.45, "Ba–Ba": 3.92}, "lowest_mixture_of_other_formulas": [{"formula": "BaNi9P5", "space_group": "P6_3/mmc", "share_of_atoms": 0.312, "formation_energy_eV_per_atom": -0.716, "structure_is_from": "the Materials Project"}, {"formula": "BaAu2", "space_group": "P6/mmm", "share_of_atoms": 0.25, "formation_energy_eV_per_atom": -0.816, "structure_is_from": "the Materials Project"}, {"formula": "BaAuP", "space_group": "P6_3/mmc", "share_of_atoms": 0.25, "formation_energy_eV_per_atom": -1.042, "structure_is_from": "the Materials Project"}, {"formula": "BaNiP", "space_group": "Cmce", "share_of_atoms": 0.188, "formation_energy_eV_per_atom": -1.016, "structure_is_by_analogy": true}], "energy_above_that_mixture_meV_per_atom": 84}, "structure": {"origin_choice": 2, "cell": {"a": 3.915, "c": 11.325}, "sites": [["Ba", "2c", 0.25, 0.25, 0.2514], ["Ni", "2a", 0.75, 0.25, 0], ["Au", "2b", 0.75, 0.25, 0.5], ["P", "2c", 0.25, 0.25, 0.9016]], "relaxed_in": "r²SCAN", "before_relaxation": {"source": "a calculated one from the Alexandria database", "space_group": "P4/nmm", "origin_choice": 2, "cell": {"a": 3.958, "c": 11.414}, "sites": [["Ba", "2c", 0.25, 0.25, 0.2488], ["Ni", "2a", 0.75, 0.25, 0], ["Au", "2b", 0.75, 0.25, 0.5], ["P", "2c", 0.25, 0.25, 0.9013]]}}, "notes_on_the_results": {"notes": ["Through its 4 P, Ba shares edges with 4 Ba and 4 Ni, and corners with 4 Ba (Ba–P–Ba 116°) and 8 Ni. Through its 4 P, Ni shares edges with 4 Ba and 4 Ni, and corners with 8 Ba and 4 Ni (Ni–P–Ni 121°). That count leaves out Au.", "The formation energy is relative to bcc Ba, ferromagnetic fcc Ni, fcc Au and black P (measured enthalpies usually start from red P or else from white P, which lies higher).", "No lower state came from starting with parallel or opposed spins."]}, "run_times": {"relaxation_and_ground_state": ["The learned potential PET-OMat, first guess at the structure, which DFT may not use (8 atoms): 9 s on 4 vCPUs (AMD EPYC).", "r²SCAN single point, 10 runs: from 7 s (8 atoms, 200 k-points, light settings) to 40 s (16 atoms, 98 k-points, spin-polarised, light settings) on 4 vCPUs (AMD EPYC), summing to 2.4 min.", "r²SCAN single point, 2 runs (16 atoms, spin-polarised, light settings): 15 s (100 k-points) and 22 s (128 k-points) on 16 vCPUs (AMD EPYC).", "r²SCAN relaxation (8 atoms, 256 k-points, 4 steps): 17 s on 4 vCPUs (AMD EPYC).", "r²SCAN single point with band energies (8 atoms, 256 k-points, bands at 126 k-points): 13 s on 4 vCPUs (AMD EPYC).", "r²SCAN single point with density of states (8 atoms, 128 k-points, 1,024-point k-mesh for the density of states): 20 s on 4 vCPUs (AMD EPYC).", "r²SCAN+SOC single point with density of states (8 atoms, 128 k-points, 1,024-point k-mesh for the density of states): 21 s on 16 vCPUs (AMD EPYC).", "Together these used 29 vCPU-minutes."]}}